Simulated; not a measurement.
{"formula": "TlCuSe2", "space_group": "I-42d", "property": "electron–phonon coupling and superconductivity", "method": {"name": "An attempt at harmonic phonons and their coupling to the electrons by linear response in PBEsol, with spin–orbit coupling, and then at the isotropic Eliashberg equations, with an assumed μ* of 0.13, the conventional value (arXiv:cond-mat/9604124), which we take at the phonons' root mean square energy", "program": "dft"}, "notes": ["The second relaxation has no spin–orbit coupling.", "It's in PBEsol since we don't run r²SCAN's linear response with spin–orbit coupling.", "The remaining notes are on the crystal's structure and ground state.", "r²SCAN puts Cu's and Ag's filled d levels too high, so such a compound's gap is typically 0.6 to 1.1 eV too narrow, and can close."], "caution": "Some of these results are doubtful; see the notes after them.", "structure": {"cell": {"a": 5.891, "c": 11.845}, "sites": [["Tl", "4a", 0, 0, 0], ["Cu", "4b", 0, 0, 0.5], ["Se", "8d", 0.2961, 0.25, 0.125]], "relaxed_in": "r²SCAN", "starting_structure": "a measured one from the Crystallography Open Database"}, "values": {"electron_phonon_coupling_lambda": null, "superconducting_temperature_K": null}, "ground_state": {"method": "r²SCAN", "program": "dft", "energy_above_hull_meV_per_atom": 0, "magnetic_order": "none"}, "notes_on_the_results": {"notes": ["No value is given. It is a semimetal or a poor metal, with a plasma energy of 0.5 eV in PBEsol, whose few carriers depend too much on the functional and the mesh. There were 2 runs, in which the phonons' mesh, the k-points and the Fermi surface's mesh stood for supercells of the following widths. At 12, 35 and 94 Å, some phonons came out imaginary between the calculated wavevectors. At 17, 33 and 99 Å, the plasma energy was too low, and λ was 0.055.", "The run for the linear response has 2.5 times as many states at the Fermi level as the ground state's, so its coupling could be that of another state. Relaxed again, its volume is 2.3% smaller. The run's numbers follow all the same. They may be far off.", "The DFT code relaxed the crystal again in PBEsol, where its volume is 2.3% smaller. Linear response gave its harmonic phonons and their coupling to the electrons, with spin–orbit coupling, on a mesh that stands for a supercell 17 Å wide. The electrons' smearing of 0.4 eV, with which the phonons were calculated, can hide a weak charge-density wave. For the sums over the Fermi surface, the phonons and their coupling were interpolated onto a much denser mesh.", "Coupling: λ = 0.06, with 0.07 states per eV per atom at PBEsol's Fermi level. The phonons that couple have a logarithmic mean of 10.9 meV and a root mean square of 15.7 meV, so λ⟨ω²⟩ = 14 meV². That product goes inversely as the mass of the atoms that move, so it weighs light atoms most, and compares the strength of scattering only between crystals of like masses. The highest phonon is 25.3 meV.", "Phonons under 16.7 meV give half of λ. By wavevector, the 5% of the zone that couples most strongly gives half. The three lowest of the 24 branches give 19%. By the atoms that move, Tl gives 0.01, Cu gives 0.01 and Se gives 0.03.", "Transition: the isotropic Eliashberg equations give none down to 0.1 K with an assumed repulsion of μ* = 0.13, or even 0.10.", "The coupling makes the electrons 1 + λ = 1.06 times as heavy, and with that their heat capacity over the temperature is γ = 0.65 mJ/(mol K²) per formula unit. The bands alone give a plasma energy of E = 0.5 eV and a Fermi speed of v = 0.21 × 10⁶ m/s, in the mean over directions. With no isotropic transition, no gap, penetration depth or coherence length is given.", "With an eighth of the points on the mesh for the Fermi surface, λ comes out within 1%. The full mesh's density of states is within 3% of the converged one. These numbers are from the run at 17, 33 and 99 Å. At q = (0.5, 0, 0.5) in the reciprocal axes of the cell that is given, where a distortion would double the primitive cell, the phonons are merely interpolated, so an instability there could be missed."], "on_the_method": {"known_error": "In our tests on 11 heavy superconductors it gave 0.4 to 3.4 times the measured transition temperatures, and typically 0.8 times. Those runs had passed the checks that this one failed."}}, "run_times": {"this_property": ["PBEsol single point, 2 runs (8 atoms): 6 s (75 k-points) and 17 s (432 k-points) on 4 vCPUs (AMD EPYC).", "PBEsol relaxation (8 atoms, 200 k-points, 5 steps): 12 s on 4 vCPUs (AMD EPYC).", "PBEsol+SOC DFPT electron–phonon coupling with its ground state, Boltzmann resistivity and Eliashberg equations, stopped early after an imaginary phonon (8 atoms, 243 k-points, 9-point q-mesh): 2.2 h on 60 vCPUs (AMD EPYC).", "PBEsol+SOC DFPT electron–phonon coupling with its ground state, Boltzmann resistivity and Eliashberg equations (8 atoms, 128 k-points, 16-point q-mesh, 3,456-point fine k- and q-mesh): 4.2 h on 60 vCPUs (Intel Xeon).", "Together these used 389 vCPU-hours."]}}